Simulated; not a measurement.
{"material": "amorphous SiO₂/largely crystalline HfO₂ with an oxide layer of 75% Ca and 25% Na", "family": "dipole layers between amorphous silica and largely crystalline hafnia", "design": {"dopant": "Ca", "codopant": "Na", "share": 25}, "added_cations_1e14_per_cm2": {"Ca": 5.44, "Na": 1.81}, "method": "Learned potentials made this structure. NEP89 quenched the two films, and PET-MAD relaxed them, and then, with every mass set to 25 u, melted the middle of the stack at 5000 K, held it at 3200 K for 4.5 ps, cooled it to 1400 K in 9 ps and then to 100 K, and relaxed it. r²SCAN at 500 eV (PAW, Γ point, dipole correction) then relaxed it for up to 12 steps, towards 0.12 eV/Å. Atoms tagged 0 stayed where the potentials put them, and those tagged 2 moved as one body. The undoped stacks' and crystalline oxides' values were calculated beforehand in the DFT code, with the same PAW files. A threshold shift is the vacuum step of a blank, which is the same stack with a layer of HfO₂, less this stack's.", "check_against_measurements": "This method missed its check: for six elements, differences between mean shifts were 0.32 V off, where 0.25 was allowed and predicting no change gives 0.44. That supports a large change's direction, and not its size. The other quantities are unchecked. No measured shift was compared for Ca. No measured shift was compared for Na.", "limits": "There is no silicon channel, gate metal or fixed charge, and the layer was put at the interface by hand. The potentials have no explicit long-range electrostatics. PET-MAD's energies favour large dipoles more than r²SCAN's do, so it probably exaggerates differences between layers. The slab's free faces can set its gap. The melt's height is fixed by an assumed volume for each oxide, which the added thickness mostly repeats.", "note": "This is one small glass. Its step scatters from glass to glass by 0.6 to 1.2 V, depending on the layer, so only the mean of many is a prediction. A state's shares are as the DFT code divides it among the atoms, and another division would give other shares.", "zero_of_the_shifts": "The blank only adds HfO₂ to HfO₂, which should shift nothing, yet its vacuum step lies 0.26 ± 0.05 V from that of the stack with no layer, for an unknown cause. So the zero of these shifts is unsure by about that much, and those from the blank were mostly more negative than the measured ones.", "threshold_shift_of_all_cells_V": {"mean": -1.138, "standard_error": 0.086, "cells": 128, "mean_from_the_stack_with_no_layer": -0.874}, "r2SCAN": {"vacuum_step_hafnia_less_silica_eV": -1.04, "slab_gap_eV": 3.895, "highest_filled_state_shares": {"O": 0.93, "Si": 0.0, "Hf": 0.04, "Ca": 0.01, "Na": 0.01}, "lowest_empty_state_shares": {"O": 0.39, "Si": 0.0, "Hf": 0.6, "Ca": 0.0, "Na": 0.0}, "threshold_shift_V": -0.818, "largest_force_left_eV_per_angstrom": 0.116, "dopants": {"Ca": {"effective_coordination_number": 4.85, "oxygen_bond_angstrom": 2.34, "share_of_its_oxygens_on_Si": 0.43, "share_of_its_oxygens_on_Hf": 0.71}, "Na": {"effective_coordination_number": 3.0, "oxygen_bond_angstrom": 2.288, "share_of_its_oxygens_on_Si": 0.5, "share_of_its_oxygens_on_Hf": 0.67}}, "Si_O_Si_bridges": 44, "oxygens_on_one_Si": 9, "O_O_bonds": 0}, "structure_from_the_learned_potentials": {"cell_angstrom": [10.5, 10.5, 29.0], "elements": "O O Si O Si O O O O O Si Si O O O O O O O Si O O Si O O O O O Si O O O O Si O Si O Si O O Si O O O Si O O O Si O Si Si Si Si Si O O O O O O O O O Si Si Si Si O Si O Si Hf O O O Hf Hf O O O O O O Hf Hf O O O O O O O O O O O O O O O Hf Hf O O Hf Hf O O Hf Hf O O O Hf O O Hf Hf Hf O Hf O O O O O Hf O O Hf Hf O Hf O O O O Hf Hf O O Hf Hf Ca Ca Ca Na O Ca O Na Ca O Ca O O O O", "tags": "000100110111100000111011001101010000010101100100101111111100111110000000112212212121222121111221222222112111122221221122112121122211211112121112111111111111111", "positions_angstrom": [[3.497, 2.172, 6.566], [4.709, 10.22, 8.893], [0.591, 2.062, 8.928], [7.325, 2.491, 9.586], [2.102, 1.363, 6.576], [1.678, 7.81, 5.468], [0.777, 2.27, 10.523], [1.084, 9.105, 14.956], [9.574, 1.588, 8.584], [8.658, 0.557, 10.846], [6.806, 3.948, 10.004], [8.674, 5.622, 11.768], [5.527, 4.062, 10.958], [1.025, 2.388, 5.911], [9.637, 4.157, 6.659], [4.038, 8.484, 6.12], [7.383, 0.137, 8.535], [5.687, 0.768, 6.726], [8.4, 5.18, 15.559], [1.553, 7.602, 14.742], [9.785, 6.422, 10.797], [10.448, 8.305, 9.201], [4.519, 1.028, 9.887], [7.229, 9.299, 12.241], [1.365, 6.654, 7.849], [8.922, 6.267, 8.28], [7.874, 8.036, 9.974], [2.405, 7.799, 10.132], [2.509, 8.99, 6.226], [9.323, 0.004, 13.444], [2.26, 10.498, 5.701], [3.054, 1.219, 10.516], [4.19, 7.248, 8.497], [8.236, 1.189, 9.403], [9.948, 6.637, 5.933], [6.011, 10.142, 7.867], [7.526, 5.428, 6.239], [4.02, 7.173, 10.119], [5.747, 3.474, 6.641], [7.205, 1.41, 12.91], [4.978, 2.168, 7.18], [9.541, 4.929, 12.906], [8.077, 4.506, 10.803], [4.911, 2.234, 8.824], [9.001, 5.64, 6.788], [5.016, 0.382, 13.928], [5.216, 6.1, 6.601], [1.629, 1.094, 8.124], [2.119, 2.148, 11.479], [0.963, 3.523, 8.288], [5.538, 1.398, 12.812], [9.223, 7.28, 9.498], [4.441, 6.503, 14.463], [4.324, 4.243, 12.049], [6.916, 7.986, 11.318], [3.713, 5.817, 10.905], [1.053, 6.687, 16.047], [2.777, 3.681, 11.636], [6.573, 4.87, 8.694], [2.074, 9.091, 7.779], [5.345, 7.89, 10.83], [4.819, 2.87, 12.992], [1.742, 1.593, 12.904], [4.222, 5.305, 13.315], [8.146, 0.185, 12.35], [6.244, 4.941, 7.087], [4.938, 7.596, 7.129], [1.471, 7.997, 8.774], [6.199, 8.6, 7.401], [1.042, 6.544, 6.25], [1.518, 5.007, 5.966], [0.704, 3.779, 6.686], [9.716, 9.107, 19.437], [2.734, 2.369, 17.541], [6.293, 6.422, 21.717], [9.793, 3.9, 21.527], [6.169, 3.781, 19.373], [8.043, 5.307, 22.009], [8.039, 9.186, 23.463], [8.041, 10.452, 19.798], [6.293, 3.898, 21.525], [4.527, 5.161, 19.786], [2.793, 6.422, 21.718], [9.485, 2.334, 18.172], [4.542, 5.308, 22.009], [1.041, 0.06, 21.995], [8.046, 6.747, 23.529], [8.028, 4.602, 19.865], [9.792, 1.179, 21.709], [0.776, 7.873, 19.254], [8.598, 8.391, 15.759], [9.845, 10.133, 17.693], [4.504, 2.565, 19.642], [4.54, 9.187, 23.466], [4.543, 6.747, 23.532], [1.132, 5.116, 19.884], [6.29, 9.15, 21.513], [4.541, 3.933, 23.478], [9.793, 6.425, 21.707], [4.54, 1.492, 23.523], [9.793, 9.153, 21.511], [6.293, 7.897, 23.099], [4.533, 6.082, 17.851], [4.526, 9.896, 19.779], [2.793, 9.148, 21.512], [10.103, 5.496, 14.817], [1.228, 6.286, 18.13], [1.068, 2.589, 19.48], [2.549, 10.281, 17.8], [1.042, 5.308, 22.008], [9.793, 7.895, 23.094], [1.043, 3.934, 23.48], [1.042, 1.491, 23.526], [0.753, 6.835, 13.553], [2.793, 7.896, 23.1], [2.792, 1.174, 21.707], [5.789, 7.569, 18.081], [8.036, 0.949, 17.783], [9.793, 2.641, 23.107], [6.292, 2.64, 23.105], [6.628, 2.32, 18.056], [1.045, 1.186, 17.869], [8.041, 3.933, 23.481], [7.482, 6.678, 12.128], [2.791, 3.898, 21.524], [3.048, 7.447, 18.311], [0.985, 10.378, 19.863], [4.541, 0.058, 21.993], [1.038, 6.746, 23.529], [6.292, 1.175, 21.711], [9.89, 3.92, 19.339], [2.802, 3.571, 19.373], [8.042, 1.491, 23.527], [2.617, 9.107, 19.352], [9.972, 5.348, 17.912], [8.196, 0.792, 15.832], [2.704, 4.906, 17.807], [1.041, 9.186, 23.465], [9.751, 9.925, 15.485], [8.042, 0.061, 21.994], [6.16, 4.899, 17.719], [4.224, 5.65, 15.848], [6.426, 8.991, 19.288], [2.792, 2.64, 23.103], [2.763, 3.794, 15.766], [4.556, 0.999, 18.051], [7.891, 6.556, 17.242], [2.749, 10.487, 14.184], [5.725, 7.4, 14.46], [1.508, 5.852, 11.66], [5.438, 0.938, 11.205], [7.02, 3.576, 16.016], [6.528, 9.357, 15.033], [0.577, 1.121, 15.92], [10.394, 2.148, 14.021], [0.749, 3.963, 14.957], [6.414, 10.132, 17.658], [8.191, 7.89, 19.175], [3.128, 7.523, 14.381]]}, "structure_after_r2SCAN": {"cell_angstrom": [10.5, 10.5, 29.0], "elements": "O O Si O Si O O O O O Si Si O O O O O O O Si O O Si O O O O O Si O O O O Si O Si O Si O O Si O O O Si O O O Si O Si Si Si Si Si O O O O O O O O O Si Si Si Si O Si O Si Hf O O O Hf Hf O O O O O O Hf Hf O O O O O O O O O O O O O O O Hf Hf O O Hf Hf O O Hf Hf O O O Hf O O Hf Hf Hf O Hf O O O O O Hf O O Hf Hf O Hf O O O O Hf Hf O O Hf Hf Ca Ca Ca Na O Ca O Na Ca O Ca O O O O", "tags": "000100110111100000111011001101010000010101100100101111111100111110000000112212212121222121111221222222112111122221221122112121122211211112121112111111111111111", "positions_angstrom": [[3.497, 2.172, 6.566], [4.709, 10.22, 8.893], [0.591, 2.062, 8.928], [7.313, 2.472, 9.522], [2.102, 1.363, 6.576], [1.678, 7.81, 5.468], [0.76, 2.234, 10.526], [1.056, 9.005, 14.56], [9.574, 1.588, 8.584], [8.626, 0.529, 10.809], [6.838, 3.923, 9.966], [8.723, 5.546, 11.716], [5.578, 3.982, 10.925], [1.025, 2.388, 5.911], [9.637, 4.157, 6.659], [4.038, 8.484, 6.12], [7.383, 0.137, 8.535], [5.687, 0.768, 6.726], [8.323, 4.955, 15.182], [1.558, 7.509, 14.421], [9.798, 6.384, 10.75], [10.448, 8.305, 9.201], [4.506, 1.019, 9.87], [7.152, 9.249, 12.202], [1.365, 6.654, 7.849], [8.922, 6.267, 8.28], [7.854, 8.0, 9.975], [2.407, 7.749, 10.123], [2.509, 8.99, 6.226], [9.354, -0.085, 13.213], [2.26, 10.498, 5.701], [3.023, 1.131, 10.475], [4.19, 7.248, 8.497], [8.236, 1.189, 9.403], [9.948, 6.637, 5.933], [6.011, 10.142, 7.867], [7.526, 5.428, 6.239], [4.004, 7.098, 10.094], [5.747, 3.474, 6.641], [7.176, 1.366, 12.87], [4.978, 2.168, 7.18], [9.618, 4.766, 12.768], [8.13, 4.45, 10.729], [4.911, 2.234, 8.824], [9.001, 5.64, 6.788], [4.968, 0.398, 13.93], [5.216, 6.1, 6.601], [1.629, 1.094, 8.124], [2.12, 2.073, 11.444], [0.963, 3.523, 8.288], [5.505, 1.386, 12.798], [9.222, 7.278, 9.496], [4.421, 6.472, 14.214], [4.316, 4.198, 11.905], [6.899, 7.89, 11.319], [3.698, 5.656, 10.692], [1.083, 6.659, 15.763], [2.8, 3.583, 11.519], [6.573, 4.87, 8.694], [2.074, 9.091, 7.779], [5.322, 7.758, 10.86], [4.801, 2.87, 12.972], [1.773, 1.582, 12.893], [4.192, 5.313, 13.07], [8.078, 0.125, 12.274], [6.244, 4.941, 7.087], [4.938, 7.596, 7.129], [1.471, 7.997, 8.774], [6.199, 8.6, 7.401], [1.042, 6.544, 6.25], [1.518, 5.007, 5.966], [0.704, 3.779, 6.686], [9.653, 8.876, 19.008], [2.69, 2.166, 17.112], [6.22, 6.196, 21.27], [9.72, 3.673, 21.08], [6.116, 3.562, 18.931], [7.97, 5.08, 21.562], [7.966, 8.96, 23.016], [7.972, 10.242, 19.365], [6.22, 3.671, 21.078], [4.474, 4.926, 19.378], [2.72, 6.195, 21.271], [9.419, 2.149, 17.763], [4.469, 5.081, 21.562], [0.968, -0.167, 21.548], [7.973, 6.521, 23.082], [7.972, 4.423, 19.397], [9.719, 0.952, 21.262], [0.729, 7.69, 18.842], [8.651, 8.131, 15.412], [9.805, 9.957, 17.309], [4.453, 2.342, 19.186], [4.467, 8.96, 23.02], [4.47, 6.52, 23.085], [1.056, 4.918, 19.456], [6.217, 8.924, 21.066], [4.468, 3.707, 23.031], [9.72, 6.198, 21.26], [4.467, 1.265, 23.076], [9.72, 8.927, 21.064], [6.22, 7.67, 22.652], [4.482, 5.89, 17.499], [4.465, 9.72, 19.337], [2.72, 8.921, 21.066], [10.106, 5.379, 14.708], [1.227, 6.101, 17.756], [1.005, 2.41, 19.052], [2.481, 10.07, 17.336], [0.968, 5.081, 21.561], [9.72, 7.668, 22.647], [0.97, 3.707, 23.033], [0.969, 1.264, 23.078], [0.774, 6.649, 13.304], [2.72, 7.67, 22.653], [2.719, 0.948, 21.26], [5.744, 7.375, 17.666], [7.985, 0.758, 17.406], [9.72, 2.414, 22.66], [6.219, 2.413, 22.658], [6.57, 2.117, 17.613], [0.99, 1.002, 17.484], [7.968, 3.706, 23.034], [7.532, 6.597, 12.101], [2.718, 3.671, 21.077], [3.025, 7.243, 17.994], [0.916, 10.194, 19.424], [4.468, -0.168, 21.546], [0.965, 6.52, 23.082], [6.219, 0.948, 21.264], [9.831, 3.749, 18.874], [2.758, 3.355, 18.94], [7.969, 1.265, 23.08], [2.556, 8.938, 18.916], [9.983, 5.143, 17.384], [8.113, 0.531, 15.476], [2.673, 4.702, 17.401], [0.968, 8.959, 23.018], [9.74, 9.727, 15.158], [7.969, -0.166, 21.547], [6.078, 4.676, 17.286], [4.14, 5.558, 15.528], [6.359, 8.794, 18.87], [2.719, 2.414, 22.656], [2.822, 3.576, 15.324], [4.506, 0.806, 17.567], [7.782, 6.333, 16.848], [2.699, 10.471, 14.173], [5.742, 7.305, 14.246], [1.482, 5.66, 11.456], [5.409, 0.936, 11.195], [6.882, 3.366, 15.519], [6.502, 9.247, 14.893], [0.488, 0.973, 15.567], [10.281, 2.121, 13.799], [0.756, 3.858, 14.784], [6.358, 9.923, 17.236], [8.119, 7.684, 18.772], [3.142, 7.515, 14.1]]}, "run_times": ["melt and quench of 2 cells with the learned potential PET-MAD, 64 runs (159 atoms): 2,047 to 5,089 s each on 4 vCPUs (AMD EPYC, Intel Xeon).", "r²SCAN relaxation, 128 runs (159 atoms): 94 to 1,174 s each on 16 vCPUs (AMD EPYC, Intel Xeon).", "HSE06 single point, 4 runs (159 atoms): 416 to 817 s each on 16 vCPUs (AMD EPYC, Intel Xeon)."]}